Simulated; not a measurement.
{"material": "CoSi on ZnO(10-10)", "family": "contacts to zinc oxide and gallium oxide", "design": {"semiconductor": "ZnO", "face": "(10-10)", "contact": "CoSi"}, "name": "CoSi on ZnO(10-10)", "semiconductor": "ZnO", "semiconductor_face": "(10-10)", "contact": "CoSi", "contact_structure": "FeSi type", "contact_space_group": "P2_13", "spin": "none, so any magnetic order is left out", "terminating_element": null, "segregated_element": null, "method": "Periodic cells of alternating semiconductor and contact, each with two interfaces and its own orientation of the contact, which takes the strain. The learned potential PET-MAD chose each cell's endings and arrangement. Our DFT code then relaxed all but the semiconductor's middle in r²SCAN (PAW, 480 eV). A barrier joins r²SCAN's Fermi level to the bulk's HSE06 band edges through the electrostatic potential in that middle, with spin–orbit coupling in the valence edge. It and the interface energy are means of the cell's two interfaces. The interface energy is against the bulk semiconductor and the strained contact, whose strain energy is the learned potential's, at the chemical potentials given, which are in the middle of any range that is left free, and against the pure element for any added atoms. That with no reservoir has each cell at the potentials that favour it least, of those that the two crystals allow. A relaxation has settled once its forces are under 0.12 eV/Å and the next step promises under 0.03 eV, or once they are under 0.35 eV/Å and two steps have gained under 0.03 eV.", "check_against_measurements": {"summary": "This method failed its comparison with measurements on such contacts. Against published electron barriers of 28 contacts on ZnO and β-Ga₂O₃, it was 0.57 eV off (root mean square), and 0.28 eV too low on average. The difference between two contacts was 0.75 eV off, which is worse than the 0.25 eV of predicting none, as it makes barriers vary with the metal far more than measured ones do. Compounds and interface energies are unchecked. That comparison came before the search was made to favour stoichiometric faces, and a rerun of most of its cases was still worse than predicting none. The calculated gaps of ZnO and β-Ga₂O₃ are only 2.50 and 4.19 eV, against a measured 3.35 (as quoted in Allen's thesis, University of Canterbury, 2008) and 4.88 (as quoted by Mock et al., Physical Review B 96, 245205, 2017), so hole barriers are probably too low. So these values are this method's, and aren't known to be a real contact's.", "properties": {}}, "notes": ["every interface is clean and at 0 K; the search lets the outer 3 to 4 Å of each crystal mix, which for a reactive metal can take up most or all of the contact, as that may be only 11 Å thick", "the search is short and can miss the lowest arrangement, and the barriers have no image lowering or band bending", "the k-mesh is shifted to leave out the zone's centre, so states at a band's very edge aren't sampled; a negative barrier means that the Fermi level lies in the band, and its size is rough", "VASP supplied the band edges' small steps from the k-mesh to the true extrema, and the spin–orbit shift", "in choosing the cells, any more or less O than a stoichiometric face has was priced at whichever end of the semiconductor's range of chemical potentials favours it least"], "caution": "Some of these results are doubtful; see the notes after them.", "electron_barrier_eV": 0.07, "hole_barrier_eV": 2.43, "hse06_band_gap_eV": 2.5, "interface_energy_J_per_m2": 1.24, "interface_energy_with_no_reservoir_J_per_m2": 1.6, "values_are": "means over the cells", "cells_without_a_result": 0, "barrier_standard_error_eV": 0.32, "barrier_standard_error_is": "from the difference between a cell's two interfaces", "chemical_potentials_against_the_elements_eV": {"Zn": -1.64, "O": -1.64, "Co": -0.49, "Si": -0.49}, "cells": [{"contact_face": "(111)", "contact_strains_percent": [4.5, -2.6], "area_angstrom2": 33.8, "formula": "Co20O35Si22Zn34", "electron_barrier_eV": 0.03, "hole_barrier_eV": 2.47, "interface_energy_J_per_m2": 0.94, "rough_electron_barriers_at_the_semiconductors_upper_and_lower_faces_from_the_field_in_its_middle_eV": [-0.31, 0.38], "k_mesh": [6, 6, 1], "largest_force_eV_per_angstrom": 0.102, "relaxation_settled": true, "thickest_mixed_layer_angstrom": 0.0, "contact_atoms": 42, "contact_atoms_over_3.6_angstrom_from_the_semiconductors": 27, "structure_from_the_learned_potential": {"lattice_angstrom": [[3.239, 5.226, 0.0], [-3.239, 5.226, 0.0], [-2.687, 0.864, 38.154]], "species": ["Co", "Si", "Si", "Si", "Co", "Co", "Co", "Co", "Si", "Si", "Si", "O", "Zn", "O", "Zn", "O", "O", "Zn", "O", "Zn", "Zn", "O", "Zn", "O", "O", "Zn", "O", "Zn", "O", "O", "Zn", "Zn", "Zn", "O", "Zn", "O", "Zn", "O", "Zn", "O", "Zn", "O", "Zn", "O", "Zn", "O", "Zn", "O", "Zn", "O", "Zn", "O", "Zn", "O", "Zn", "O", "Zn", "O", "Zn", "O", "Zn", "O", "Zn", "O", "Zn", "Zn", "O", "O", "Zn", "Zn", "O", "O", "Zn", "O", "O", "Zn", "O", "O", "Zn", "Zn", "Si", "Si", "Si", "Co", "Co", "Co", "Si", "Co", "Si", "Si", "Si", "Co", "Co", "Co", "Si", "Co", "Si", "Si", "Si", "Co", "Co", "Co", "Si", "Co", "Si", "Si", "Si", "Co", "Co", "Co", "Si"], "cartesian_positions_angstrom": [[-0.361, 4.102, -16.595], [1.347, 2.56, -16.155], [0.718, 8.795, -15.826], [0.191, 6.152, -15.789], [1.976, 4.624, -15.389], [-1.04, 1.971, -15.263], [-2.142, 5.77, -15.206], [-0.582, 7.645, -14.192], [0.45, 3.393, -14.16], [2.6, 5.714, -13.634], [-1.116, 5.686, -13.215], [-0.346, 4.223, -12.931], [1.194, 7.88, -12.353], [2.014, 5.967, -12.146], [-1.305, 8.012, -11.98], [-1.762, 6.008, -11.777], [-1.669, 3.137, -10.408], [1.682, 5.309, -10.281], [1.622, 3.333, -10.22], [-1.616, 5.084, -10.098], [-0.019, 2.589, -9.398], [0.037, 5.831, -9.344], [-0.002, 7.805, -9.306], [0.02, 0.624, -9.264], [-0.014, 3.229, -7.524], [0.017, 5.208, -7.448], [0.002, 8.457, -7.473], [-0.006, 10.44, -7.404], [-1.604, 5.85, -6.536], [1.613, 5.855, -6.516], [-1.638, 7.83, -6.549], [1.627, 7.834, -6.532], [1.617, 5.222, -4.645], [1.617, 3.242, -4.688], [-1.617, 5.232, -4.656], [-1.618, 3.251, -4.679], [0.0, 2.62, -3.74], [0.0, 0.64, -3.74], [0.0, 7.846, -3.74], [0.0, 5.866, -3.74], [0.0, 0.008, -1.87], [0.0, 8.479, -1.87], [0.0, 5.233, -1.87], [0.0, 3.253, -1.87], [1.619, 2.62, -0.935], [-1.619, 5.866, -0.935], [-1.619, 2.62, -0.935], [1.619, 5.866, -0.935], [-1.619, 5.233, 0.935], [-1.619, 3.253, 0.935], [1.619, 5.233, 0.935], [1.619, 3.253, 0.935], [0.0, 7.846, 1.87], [0.0, 5.866, 1.87], [0.0, 2.62, 1.87], [0.0, 0.64, 1.87], [0.0, 5.233, 3.74], [0.0, 3.253, 3.74], [0.0, 0.008, 3.74], [0.0, 8.479, 3.74], [-1.618, 2.611, 4.644], [1.616, 5.856, 4.695], [1.62, 2.622, 4.649], [-1.62, 5.866, 4.683], [-1.627, 5.207, 6.515], [1.598, 5.215, 6.541], [-1.603, 3.23, 6.53], [1.639, 3.237, 6.539], [0.018, 7.803, 7.424], [0.02, 2.612, 7.445], [-0.008, 0.624, 7.479], [-0.027, 5.824, 7.524], [0.048, 10.362, 9.263], [0.13, 8.4, 9.308], [0.05, 3.255, 9.32], [-0.131, 5.218, 9.369], [1.607, 5.67, 10.302], [-1.747, 5.986, 10.348], [-1.454, 2.567, 10.341], [1.704, 2.917, 10.374], [1.611, 5.262, 11.991], [-1.907, 6.214, 12.058], [0.845, 8.712, 12.329], [1.884, 3.136, 12.81], [-0.745, 1.97, 12.867], [-0.458, 4.643, 12.928], [0.212, 6.695, 13.559], [-3.043, 5.005, 13.897], [0.81, 1.867, 14.592], [1.228, 4.462, 14.608], [-1.419, 3.473, 14.646], [-0.47, 8.109, 15.318], [1.84, 6.582, 15.374], [-0.726, 5.5, 15.396], [-3.012, 4.994, 16.171], [0.194, 3.247, 16.43], [-1.427, 6.958, 17.093], [1.22, 7.935, 17.117], [0.812, 5.325, 17.127], [-0.48, 1.132, 17.87], [-1.408, 4.854, 17.87], [-0.72, 8.971, 17.873], [0.248, 3.227, 18.694], [0.194, 6.739, 18.904], [1.811, 5.211, 19.654], [-2.013, 6.196, 19.664], [0.781, 8.828, 19.64], [-0.497, 4.618, 20.298], [1.841, 3.13, 20.412], [-0.686, 1.969, 20.4], [0.195, 6.743, 21.147]]}, "structure_relaxed_in_r2scan": {"lattice_angstrom": [[3.239, 5.226, 0.0], [-3.239, 5.226, 0.0], [-2.667, 0.843, 38.158]], "species": ["Co", "Si", "Si", "Si", "Co", "Co", "Co", "Co", "Si", "Si", "Si", "O", "Zn", "O", "Zn", "O", "O", "Zn", "O", "Zn", "Zn", "O", "Zn", "O", "O", "Zn", "O", "Zn", "O", "O", "Zn", "Zn", "Zn", "O", "Zn", "O", "Zn", "O", "Zn", "O", "Zn", "O", "Zn", "O", "Zn", "O", "Zn", "O", "Zn", "O", "Zn", "O", "Zn", "O", "Zn", "O", "Zn", "O", "Zn", "O", "Zn", "O", "Zn", "O", "Zn", "Zn", "O", "O", "Zn", "Zn", "O", "O", "Zn", "O", "O", "Zn", "O", "O", "Zn", "Zn", "Si", "Si", "Si", "Co", "Co", "Co", "Si", "Co", "Si", "Si", "Si", "Co", "Co", "Co", "Si", "Co", "Si", "Si", "Si", "Co", "Co", "Co", "Si", "Co", "Si", "Si", "Si", "Co", "Co", "Co", "Si"], "cartesian_positions_angstrom": [[-0.374, 4.106, -16.617], [1.337, 2.579, -16.156], [0.694, 8.825, -15.852], [0.172, 6.177, -15.817], [1.955, 4.636, -15.4], [-1.077, 2.018, -15.245], [-2.177, 5.803, -15.178], [-0.598, 7.653, -14.198], [0.464, 3.391, -14.133], [2.567, 5.742, -13.659], [-1.132, 5.718, -13.217], [-0.348, 4.252, -12.925], [1.227, 7.875, -12.456], [2.029, 5.944, -12.143], [-1.269, 8.039, -11.976], [-1.71, 6.048, -11.74], [-1.66, 3.126, -10.398], [1.684, 5.324, -10.298], [1.63, 3.351, -10.192], [-1.613, 5.065, -10.115], [-0.012, 2.587, -9.42], [0.042, 5.832, -9.327], [0.004, 7.806, -9.322], [0.029, 0.626, -9.255], [-0.012, 3.225, -7.508], [0.023, 5.202, -7.465], [0.006, 8.452, -7.459], [-0.004, 10.434, -7.423], [-1.6, 5.847, -6.531], [1.618, 5.851, -6.508], [-1.634, 7.825, -6.561], [1.631, 7.828, -6.54], [1.618, 5.217, -4.656], [1.617, 3.239, -4.679], [-1.617, 5.229, -4.669], [-1.618, 3.249, -4.667], [0.0, 2.62, -3.74], [0.0, 0.64, -3.74], [0.0, 7.846, -3.74], [0.0, 5.866, -3.74], [0.0, 0.008, -1.87], [0.0, 8.479, -1.87], [0.0, 5.233, -1.87], [0.0, 3.253, -1.87], [1.619, 2.62, -0.935], [-1.619, 5.866, -0.935], [-1.619, 2.62, -0.935], [1.619, 5.866, -0.935], [-1.619, 5.233, 0.935], [-1.619, 3.253, 0.935], [1.619, 5.233, 0.935], [1.619, 3.253, 0.935], [0.0, 7.846, 1.87], [0.0, 5.866, 1.87], [0.0, 2.62, 1.87], [0.0, 0.64, 1.87], [0.0, 5.233, 3.74], [0.0, 3.253, 3.74], [0.0, 0.008, 3.74], [0.0, 8.479, 3.74], [-1.618, 2.607, 4.658], [1.615, 5.852, 4.687], [1.62, 2.62, 4.666], [-1.62, 5.864, 4.673], [-1.623, 5.203, 6.523], [1.596, 5.21, 6.554], [-1.598, 3.227, 6.524], [1.646, 3.233, 6.54], [0.026, 7.801, 7.457], [0.023, 2.607, 7.465], [-0.007, 0.621, 7.466], [-0.028, 5.823, 7.519], [0.05, 10.373, 9.274], [0.166, 8.415, 9.308], [0.065, 3.258, 9.309], [-0.138, 5.217, 9.394], [1.606, 5.662, 10.27], [-1.741, 6.021, 10.308], [-1.409, 2.557, 10.383], [1.728, 2.932, 10.386], [1.576, 5.281, 11.988], [-1.893, 6.229, 12.053], [0.826, 8.715, 12.347], [1.892, 3.136, 12.793], [-0.77, 1.958, 12.846], [-0.483, 4.66, 12.886], [0.203, 6.693, 13.567], [-3.062, 5.018, 13.905], [0.795, 1.883, 14.584], [1.214, 4.462, 14.596], [-1.415, 3.489, 14.648], [-0.475, 8.117, 15.311], [1.839, 6.592, 15.358], [-0.733, 5.508, 15.384], [-3.016, 5.004, 16.175], [0.186, 3.248, 16.422], [-1.426, 6.972, 17.101], [1.212, 7.939, 17.115], [0.812, 5.33, 17.12], [-0.474, 1.144, 17.872], [-1.41, 4.856, 17.865], [-0.738, 8.985, 17.885], [0.241, 3.237, 18.7], [0.197, 6.74, 18.891], [1.803, 5.217, 19.652], [-2.007, 6.202, 19.663], [0.789, 8.822, 19.635], [-0.488, 4.628, 20.308], [1.844, 3.133, 20.428], [-0.688, 1.962, 20.417], [0.197, 6.761, 21.154]]}}, {"contact_face": "(111)", "contact_strains_percent": [4.5, -2.6], "area_angstrom2": 33.8, "formula": "Co19O32Si20Zn32", "electron_barrier_eV": 0.1, "hole_barrier_eV": 2.4, "interface_energy_J_per_m2": 1.53, "rough_electron_barriers_at_the_semiconductors_upper_and_lower_faces_from_the_field_in_its_middle_eV": [-0.45, 0.65], "k_mesh": [6, 6, 1], "largest_force_eV_per_angstrom": 0.105, "relaxation_settled": true, "thickest_mixed_layer_angstrom": 0.8, "contact_atoms": 39, "contact_atoms_over_3.6_angstrom_from_the_semiconductors": 22, "structure_from_the_learned_potential": {"lattice_angstrom": [[3.239, 5.226, 0.0], [-3.239, 5.226, 0.0], [1.894, -1.857, 35.27]], "species": ["Si", "Co", "Si", "Si", "Si", "Co", "Co", "Co", "Si", "Zn", "Zn", "O", "O", "O", "Zn", "O", "Zn", "Zn", "Zn", "O", "O", "O", "O", "Zn", "Zn", "Zn", "O", "Zn", "O", "Zn", "O", "Zn", "O", "Zn", "O", "Zn", "O", "Zn", "O", "Zn", "O", "Zn", "O", "Zn", "O", "Zn", "O", "Zn", "O", "Zn", "O", "Zn", "O", "Zn", "O", "Zn", "O", "Zn", "Zn", "O", "O", "Zn", "O", "O", "Zn", "O", "Zn", "Zn", "O", "O", "Zn", "O", "Si", "Si", "Si", "Zn", "Co", "Co", "Co", "Si", "Co", "Si", "Si", "Si", "Co", "Co", "Co", "Si", "Co", "Si", "Si", "Si", "Co", "Co", "Co", "Si", "Co", "Si", "Si", "Si", "Co", "Co", "Co"], "cartesian_positions_angstrom": [[-2.116, 6.555, -14.119], [1.142, 8.208, -13.977], [0.168, 3.552, -13.156], [-0.435, 9.732, -13.093], [0.529, 6.198, -12.969], [-1.397, 5.074, -12.68], [-0.533, 1.407, -12.53], [-1.166, 7.798, -12.306], [-1.852, 3.083, -11.671], [1.687, 5.271, -10.453], [-1.618, 5.527, -10.397], [1.666, 3.226, -10.374], [-1.727, 3.246, -10.033], [0.059, 5.816, -9.372], [0.067, 2.639, -9.358], [0.01, 0.66, -9.336], [-0.141, 7.772, -9.201], [0.016, 5.211, -7.484], [0.001, 10.458, -7.477], [0.012, 3.231, -7.491], [-0.029, 8.475, -7.412], [-1.607, 5.844, -6.553], [1.621, 5.862, -6.547], [1.627, 7.842, -6.539], [-1.644, 7.823, -6.49], [1.619, 5.242, -4.669], [1.616, 3.26, -4.657], [-1.618, 5.228, -4.666], [-1.617, 3.248, -4.678], [0.0, 2.62, -3.74], [0.0, 0.64, -3.74], [0.0, 7.846, -3.74], [0.0, 5.866, -3.74], [0.0, 0.008, -1.87], [0.0, 8.479, -1.87], [0.0, 5.233, -1.87], [0.0, 3.253, -1.87], [1.619, 2.62, -0.935], [-1.619, 5.866, -0.935], [-1.619, 2.62, -0.935], [1.619, 5.866, -0.935], [-1.619, 5.233, 0.935], [-1.619, 3.253, 0.935], [1.619, 5.233, 0.935], [1.619, 3.253, 0.935], [0.0, 7.846, 1.87], [0.0, 5.866, 1.87], [0.0, 2.62, 1.87], [0.0, 0.64, 1.87], [0.0, 5.233, 3.74], [0.0, 3.253, 3.74], [0.0, 0.008, 3.74], [0.0, 8.479, 3.74], [-1.624, 2.609, 4.635], [1.62, 5.854, 4.69], [1.623, 2.623, 4.658], [-1.616, 5.869, 4.682], [1.613, 5.197, 6.523], [-1.577, 5.212, 6.513], [-1.656, 3.238, 6.521], [1.628, 3.221, 6.574], [-0.038, 2.573, 7.414], [0.021, 0.57, 7.466], [0.021, 5.88, 7.492], [0.015, 7.823, 7.466], [-0.263, 3.343, 9.151], [0.062, 10.337, 9.244], [0.005, 5.254, 9.327], [-0.117, 8.298, 9.588], [-1.662, 5.903, 10.255], [1.021, 2.749, 10.302], [1.732, 5.445, 10.335], [0.083, 8.153, 11.231], [-1.64, 6.027, 11.975], [1.879, 5.19, 11.991], [-0.785, 2.674, 12.024], [1.519, 3.022, 12.716], [0.426, 6.72, 12.853], [-2.553, 4.199, 12.851], [-0.194, 4.61, 13.485], [-0.171, 1.127, 13.854], [1.457, 7.884, 14.54], [-1.228, 6.892, 14.557], [2.426, 4.294, 14.582], [0.483, 3.254, 15.234], [-1.84, 4.759, 15.307], [0.718, 5.864, 15.314], [-0.23, 1.147, 16.106], [-0.185, 8.107, 16.375], [1.426, 4.399, 17.032], [-1.215, 3.422, 17.046], [-0.809, 6.031, 17.058], [-2.751, 4.994, 17.783], [1.407, 6.505, 17.809], [0.704, 2.395, 17.795], [-0.22, 8.108, 18.639], [-0.192, 4.638, 18.864], [-1.822, 6.126, 19.564], [2.009, 5.154, 19.572], [-0.812, 2.574, 19.596], [0.5, 6.746, 20.334], [1.403, 2.996, 20.261], [-2.564, 4.129, 20.326]]}, "structure_relaxed_in_r2scan": {"lattice_angstrom": [[3.239, 5.226, 0.0], [-3.239, 5.226, 0.0], [1.889, -1.858, 35.28]], "species": ["Si", "Co", "Si", "Si", "Si", "Co", "Co", "Co", "Si", "Zn", "Zn", "O", "O", "O", "Zn", "O", "Zn", "Zn", "Zn", "O", "O", "O", "O", "Zn", "Zn", "Zn", "O", "Zn", "O", "Zn", "O", "Zn", "O", "Zn", "O", "Zn", "O", "Zn", "O", "Zn", "O", "Zn", "O", "Zn", "O", "Zn", "O", "Zn", "O", "Zn", "O", "Zn", "O", "Zn", "O", "Zn", "O", "Zn", "Zn", "O", "O", "Zn", "O", "O", "Zn", "O", "Zn", "Zn", "O", "O", "Zn", "O", "Si", "Si", "Si", "Zn", "Co", "Co", "Co", "Si", "Co", "Si", "Si", "Si", "Co", "Co", "Co", "Si", "Co", "Si", "Si", "Si", "Co", "Co", "Co", "Si", "Co", "Si", "Si", "Si", "Co", "Co", "Co"], "cartesian_positions_angstrom": [[-2.106, 6.555, -14.134], [1.172, 8.224, -13.981], [0.165, 3.528, -13.182], [-0.405, 9.727, -13.109], [0.54, 6.211, -12.978], [-1.374, 5.075, -12.681], [-0.513, 1.401, -12.519], [-1.136, 7.794, -12.312], [-1.854, 3.086, -11.69], [1.684, 5.296, -10.47], [-1.642, 5.559, -10.413], [1.666, 3.257, -10.35], [-1.739, 3.26, -10.046], [0.039, 5.829, -9.364], [0.058, 2.658, -9.384], [-0.003, 0.682, -9.317], [-0.148, 7.785, -9.203], [0.012, 5.216, -7.505], [-0.002, 10.464, -7.492], [0.008, 3.24, -7.482], [-0.028, 8.484, -7.393], [-1.609, 5.85, -6.544], [1.616, 5.864, -6.538], [1.627, 7.84, -6.549], [-1.649, 7.825, -6.502], [1.619, 5.238, -4.683], [1.615, 3.258, -4.645], [-1.618, 5.225, -4.682], [-1.617, 3.247, -4.665], [0.0, 2.62, -3.74], [0.0, 0.64, -3.74], [0.0, 7.846, -3.74], [0.0, 5.866, -3.74], [0.0, 0.008, -1.87], [0.0, 8.479, -1.87], [0.0, 5.233, -1.87], [0.0, 3.253, -1.87], [1.619, 2.62, -0.935], [-1.619, 5.866, -0.935], [-1.619, 2.62, -0.935], [1.619, 5.866, -0.935], [-1.619, 5.233, 0.935], [-1.619, 3.253, 0.935], [1.619, 5.233, 0.935], [1.619, 3.253, 0.935], [0.0, 7.846, 1.87], [0.0, 5.866, 1.87], [0.0, 2.62, 1.87], [0.0, 0.64, 1.87], [0.0, 5.233, 3.74], [0.0, 3.253, 3.74], [0.0, 0.008, 3.74], [0.0, 8.479, 3.74], [-1.626, 2.606, 4.653], [1.621, 5.851, 4.682], [1.626, 2.623, 4.677], [-1.616, 5.868, 4.673], [1.62, 5.192, 6.536], [-1.564, 5.207, 6.522], [-1.653, 3.236, 6.517], [1.642, 3.217, 6.571], [-0.028, 2.56, 7.423], [0.031, 0.563, 7.466], [0.031, 5.89, 7.475], [0.025, 7.833, 7.52], [-0.254, 3.381, 9.117], [0.096, 10.336, 9.265], [0.017, 5.287, 9.34], [-0.097, 8.312, 9.56], [-1.647, 5.944, 10.225], [0.983, 2.815, 10.335], [1.744, 5.441, 10.313], [0.09, 8.144, 11.218], [-1.636, 6.034, 11.959], [1.861, 5.185, 11.989], [-0.807, 2.65, 12.066], [1.502, 3.02, 12.678], [0.427, 6.699, 12.83], [-2.554, 4.222, 12.822], [-0.21, 4.618, 13.484], [-0.185, 1.119, 13.873], [1.431, 7.876, 14.554], [-1.24, 6.899, 14.548], [2.42, 4.281, 14.571], [0.457, 3.257, 15.226], [-1.855, 4.761, 15.3], [0.713, 5.866, 15.301], [-0.234, 1.146, 16.116], [-0.194, 8.114, 16.37], [1.412, 4.395, 17.032], [-1.22, 3.42, 17.049], [-0.82, 6.03, 17.051], [-2.77, 4.982, 17.791], [1.394, 6.511, 17.804], [0.72, 2.391, 17.808], [-0.222, 8.104, 18.644], [-0.209, 4.642, 18.856], [-1.821, 6.124, 19.554], [1.992, 5.156, 19.564], [-0.833, 2.579, 19.586], [0.488, 6.75, 20.349], [1.388, 3.001, 20.281], [-2.583, 4.138, 20.348]]}}], "notes_on_the_results": {"notes": ["at electron barriers under 0.37 eV the Fermi level is inside r²SCAN's own conduction band, whose electrons may hold the barrier up", "the search could add or remove atoms at the chemical potentials given, as if from a reservoir, and the interface energy includes what that gained; had the two crystals been their only source, with pure elements left over, the same cells would give 1.60 J/m², or less if those elements reacted in turn"]}, "run_times": ["structure search with the learned potential PET-MAD, 2 runs (103 to 111 atoms): 459 to 474 s each on 16 vCPUs (AMD EPYC).", "r²SCAN relaxation in our DFT code, 2 runs (103 to 111 atoms): 59 to 130 s each on 16 vCPUs (AMD EPYC, Intel Xeon).", "r²SCAN single point in our DFT code (111 atoms): 910 s on 16 vCPUs (Intel Xeon).", "r²SCAN single point in our DFT code (103 atoms): 226 s on 16 vCPUs (Intel Xeon)."]}